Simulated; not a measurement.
{"formula": "PdAg3", "space_group": "I4/mmm", "property": "orbital make-up of the electronic states", "method": {"name": "r²SCAN, with Löwdin's projections of the states", "program": "our DFT code", "known_error": "In our tests on 61 crystals, our DFT code and VASP agreed within 0.05 eV on a centre and 1 point on a share nine times in ten, but another choice of orbitals often changes a share by 10 to 60% of itself, and typically moves a centre by 0.1 eV, or by 0.3 for an early metal's d and 0.7 for a metal's p."}, "notes": ["Our DFT code projects the states on free atoms' orbitals, made orthogonal by Löwdin's method, and our own script averages over energy, so counts and shares are approximate.", "A shell's centre is the mean energy of the middle 80% of its filled states, over all its element's atoms, and its marks are the means around their 10% and 90% points. Its count includes its share of the bonds, so a formally empty shell has one too.", "Energies are from the Fermi level, and states are counted down to −12 eV. A shell may have gaps between its marks, so its centre is a mean and needn't be a level. Weight in a distant band can pull a mark far out, and the centre too.", "Densities of states are of both spins, and are converged to about 5%, except beside narrow peaks and in dips. Those at the Fermi level are averaged over about 0.1 eV, so beside a steep edge they take in its tail."], "caution": "Some of these results are doubtful; see the notes after them.", "structure": {"cell": {"a": 4.075, "c": 7.993}, "sites": [["Pd", "2a", 0, 0, 0], ["Ag", "2b", 0, 0, 0.5], ["Ag", "4d", 0, 0.5, 0.25]], "relaxed_in": "r²SCAN", "starting_structure": "a calculated one from the Materials Project"}, "values": {"filled_shells": {"Pd 4d": {"electrons_per_atom": 9.6, "centre_eV": -2.08, "lower_mark_eV": -4.6, "upper_mark_eV": -1.2}, "Ag 4d": {"electrons_per_atom": 9.9, "centre_eV": -4.55, "lower_mark_eV": -5.8, "upper_mark_eV": -2.9}}, "states_at_the_fermi_level_per_eV_per_atom": 0.26, "mean_states_per_eV_per_atom_in_ranges_from_the_fermi_level": {"−1.5 to 0 eV": 0.63, "−0.3 to 0 eV": 0.28, "0 to 0.3 eV": 0.26, "0 to 1.5 eV": 0.25}, "shares_at_the_fermi_level_percent": {"Pd 4d": 20, "Ag 4d": 13, "the rest": 67}, "states_at_the_fermi_level_per_eV_per_atom_of_its_element": {"Pd 4d": 0.2, "Ag 4d": 0.044}}, "ground_state": {"method": "r²SCAN", "program": "our DFT code", "energy_above_hull_meV_per_atom": 0, "magnetic_order": "none"}, "notes_on_the_results": {"notes": ["Within 1.5 eV of the Fermi level the density of states, per eV and atom and averaged over about 0.1 eV, is highest (2.54) at the lower end of that range. Within 1.5 eV of the Fermi level it is lowest (0.23) at +0.55 eV.", "The rest of the states lies in shells that aren't named, such as most elements' outer s, or in no orbital, as between the atoms. At the Fermi level it is so large that the named shells are a poor description. Most metals' empty p shells aren't projected on, so their neighbours' counts and shares take in part of that weight."]}, "run_times": {"this_property": ["Our DFT code, r²SCAN single point with density of states (4 atoms, 10×10×10 k-mesh, 18×18×18 k-mesh for the density of states): 25 s on 4 vCPUs (AMD EPYC)."]}}